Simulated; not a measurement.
{"formula": "Mn2AgAu6", "space_group": "C2/m", "property": "Mössbauer parameters", "of": {"nucleus": "197Au"}, "method": {"name": "r²SCAN", "program": "dft", "known_error": "Those of linear gold(I) were 11 to 38% too small, and those of square-planar gold(III) up to 1.9 mm/s off, most of all where the measured one is near zero. These runs use the DFT code's usual PAW data, as the ground state did."}, "notes": ["The hyperfine field rests on the calculated magnetic order, leaves out its orbital and dipolar parts, which can be as large, and isn't given as a value. It has hardly been tested at this nucleus, and may be several times off.", "Spin–orbit coupling is left out, which can move the gradients at and beside Au. In our tests it moved some heavy elements' by next to nothing, and Bi's in Bi₂Se₃ by over half.", "The gradients are those of the magnetic state, whose order, uneven filling of the orbitals or slight distortion can give a site a gradient or an asymmetry that the structure's symmetry forbids.", "Where the asymmetry is near 1, the signs and Vzz's axis say little.", "The remaining notes are on the crystal's structure and ground state.", "r²SCAN can give a metal moments that are too large, or that the real one lacks, and can choose the wrong order."], "caution": "Some of these results are doubtful; see the notes after them.", "values": {"sites": {"Au1": {"isomer_shift_mm_per_s": null, "quadrupole_splitting_mm_per_s": 0.81, "Vzz_1e21_V_per_m2": 6.75, "asymmetry": 0.94, "Vzz_axis": "along b", "contact_hyperfine_field_T": null}, "Au2": {"isomer_shift_mm_per_s": null, "quadrupole_splitting_mm_per_s": 0.61, "Vzz_1e21_V_per_m2": 5.15, "asymmetry": 0.85, "Vzz_axis": "at 46° to its shortest bond (to Mn)", "contact_hyperfine_field_T": null}, "Au3": {"isomer_shift_mm_per_s": null, "quadrupole_splitting_mm_per_s": 0.42, "Vzz_1e21_V_per_m2": 3.75, "asymmetry": 0.57, "Vzz_axis": "at 45° to its shortest bond (to Ag)", "contact_hyperfine_field_T": null}}}, "structure": {"cell": {"a": 12.405, "b": 3.995, "c": 6.523, "beta": 108.56}, "sites": [["Mn", "4i", 0.4407, 0, 0.6621], ["Ag", "2a", 0, 0, 0], ["Au", "4i", 0.1045, 0, 0.6638], ["Au", "4i", 0.2185, 0, 0.3354], ["Au", "4i", 0.3377, 0, -0.0005]], "relaxed_in": "r²SCAN", "starting_structure": "a calculated one from the Alexandria database"}, "ground_state": {"method": "r²SCAN", "program": "dft", "energy_above_hull_meV_per_atom": 41, "magnetic_order": "antiferromagnetic"}, "notes_on_the_results": {"notes": ["The parameters are for atoms at rest. Velocities are for the γ ray of 77.3 keV. The splitting has the sign of eQVzz, for the ground level's tabulated quadrupole moment Q of +547 mb (Stone, IAEA, INDC(NDS)-0833, 2021). A site's number counts its element's sites in the structure's order.", "At Au1 the isomer shift comes out as +1.44 mm/s.", "At Au1 the calculation gives a contact hyperfine field of size 10.6 T.", "At Au2 the isomer shift comes out as +1.15 mm/s.", "At Au2 the calculation gives a contact hyperfine field of size 97.8 T.", "At Au3 the isomer shift comes out as +0.87 mm/s.", "At Au3, a coarser mesh of k-points changes the quadrupole splitting by 0.03 mm/s.", "At Au3 the calculation gives a contact hyperfine field of size 2.3 T.", "By Löwdin's projections in the DFT code, Au1's d orbitals hold 9.74 electrons, and dxy + dx²−y² − (dxz + dyz)/2 − dz² is +0.01, with z along the axis of Vzz; Au2's d orbitals hold 9.75 electrons, and dxy + dx²−y² − (dxz + dyz)/2 − dz² is 0.00, with z along the axis of Vzz; Au3's d orbitals hold 9.77 electrons, and dxy + dx²−y² − (dxz + dyz)/2 − dz² is 0.00, with z along the axis of Vzz. These counts move charge from anions to cations, so they compare only between sites with like neighbours, and to about 0.03 electron. A positive imbalance makes Vzz more positive, but uneven p orbitals, which aren't counted, often outweigh it.", "The isomer shift is against a source in Pt, from the density at the nucleus by a straight line that is fitted to the measured shifts of 12 sites. It misses those by nearly a fifth of their range, so the shift isn't given as a value."]}, "run_times": {"this_property": ["r²SCAN single point with electric field gradients (18 atoms, 640 k-points, spin-polarised): 4.6 min on 16 vCPUs (Intel Xeon).", "r²SCAN single point with electric field gradients on a coarser k-mesh as a check (18 atoms, 308 k-points, spin-polarised): 1.9 min on 16 vCPUs (Intel Xeon).", "r²SCAN single point (18 atoms, 308 k-points, spin-polarised): 2.2 min on 16 vCPUs (Intel Xeon).", "Together these used 2.3 vCPU-hours."]}}